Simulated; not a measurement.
{"title": "A matched pair for the selective deposition of TaN: Ta(NtBu)(NMe₂)₃, with no inhibitor, on Cu(111) and on SiO₂", "precursor": "Ta(NtBu)(NMe₂)₃ [(tert-butylimido)tris(dimethylamido)tantalum]", "series": ["Selective deposition: Ta(NtBu)(NMe₂)₃ [(tert-butylimido)tris(dimethylamido)tantalum], with no inhibitor, on two surfaces. The first is each member in turn, and the second is amorphous SiO₂ with 4.1 OH per nm²", "Selective deposition: each precursor, with no inhibitor, on two surfaces. The first is bare Cu(111), and the second is amorphous SiO₂ with 4.1 OH per nm²"], "method": "Plane-wave PAW DFT, on periodic slabs. Learned potentials quenched any glass and proposed the poses and paths, and r²SCAN+rVV10 refined the lowest, so it gives the structures, bond lengths and charges. The other functionals' energies are single points on those structures, with hybrids only where the slab has a gap. A lower pose or path may exist, and only a few sorts of first reaction were searched.", "known_errors": "Such calculations failed our test of whether they predict a measured selectivity. A kinetic rule, which we fixed beforehand, turned their energies into a call of growth on one surface, on the other, or with no selectivity. It was right for 22 of 50 published cases (44%), where always saying “no selectivity” is right for 25. Of the 25 selective cases it got 6 and had 3 backwards, and it called 9 of the other 25 selective. Where all the functionals agreed it was right for 19 of 38. On 24 further cases it got 11, as does that same guess. This tests the slabs, the energies and that rule together, and says nothing of any one energy's accuracy. The simpler comparisons of rates that are given here weren't tested themselves, and neither they nor the methods' agreement should be read as a forecast of whether or where a film grows. Each surface is one small, ideal patch, which is taken to stay as it is. A rate is that of the most reactive site that was found, however scarce, so a face with few such sites can seem as reactive as one with many. Steps, grain boundaries, dirt, later reactions, the precursor's decomposition in the gas and the growth of nuclei are left out, so a ratio of first steps' rates isn't a film's selectivity. This method's transition states missed our check against measurements: r²SCAN+rVV10 put 18 of 19, mostly of small molecules on silicon and metals, lower against the gas than experiments do, and was off by 0.38 eV on average (76% of their mean size, or 3.7 decades in a rate at 250 °C), and rev-vdW-DF2 by 0.30 eV (59%). A second check judged r²SCAN+rVV10's mean errors by pass marks that we fixed beforehand. Its measurements are mostly of small molecules, and its desorptions mostly of weakly bound ones, near 200 K. The 55 free-energy barriers to desorption from metals were 22% off, mostly too high, which passes, but is no better than guessing one value for all (rev-vdW-DF2 was 30% off, mostly too low, and misses). Without Au and Ag r²SCAN+rVV10's error is 32%, which would miss. The 31 on bare oxides and graphite were 18% off, which passes (rev-vdW-DF2 was 29% off, and misses). The 20 prefactors of desorption were 1.5 decades off, mostly too high, which only just passes, but is no better than guessing one value for all. The 16 free-energy barriers to a first reaction on metals were 26% off, mostly too low, which misses (rev-vdW-DF2 was 26% off, mostly too low, and misses). The 14 free-energy barriers to a layer's decomposition on metals were 51% off, mostly too high, which misses, and is no better than guessing one value for all (rev-vdW-DF2 was 50% off, and misses). The worst was four times too high, in a perfect layer that left its fragments no free site, and 3 more layers gave no value. The 10 chances that a precursor reacts at a collision were 4.2 decades off, too high in 8, which misses, and is no better than guessing one value for all (rev-vdW-DF2 was 4.0 decades off, too high in 8, and misses). About half of those references are our estimates from the dose that saturates a face, whereas the calculation is for its best site. The 12 chances that H₂ or CH₄ reacts at a collision with a metal were 1.6 decades off, too high in 12, which passes (rev-vdW-DF2 was 1.0 decades off, too high in 10, and passes). The 43 full layers' densities were 27% off, which misses. On metals the outcome was right for 42 of 43 molecules that react on heating, and 18 of 27 that leave whole, which misses. Another 5 of its slowest cases hadn't ended. No rate was checked for a precursor of Mo, Ru or Hf, on a native oxide, or for any precursor on a layer. The SiO₂ slab isn't in its lowest form. The values here count from the slab as it was prepared, unless they say otherwise.", "definitions": "Energies are electronic ones, in eV, with no zero-point term. A binding energy, a top and a reaction energy count from the surface and the molecule apart, and are negative where they lie lower. A reaction's top is its highest saddle, or what stands in for one, and its products may lie higher still. Its barrier is that top above the whole molecule's bound state, as it's given. No barrier was searched between that state and the gas or a path's start, so the desorption barrier is taken as the binding's size. A reaction's values are those of the site where its path was followed, and its product may lie lower at another. A table of the fastest reaction's rates takes each method's own fastest at each temperature. A star marks what is bound to the surface, and ·H a molecule or ligand that has taken up a hydrogen.", "rates": {"about": "Rates are by transition-state theory, from each named method's energies on r²SCAN+rVV10's structures, with a value for each temperature. The spread is the range of the methods' logarithms. rev-vdW-DF2 and optB88-vdW are close kin, so their agreement shows little. Gases are ideal, with their translation, rigid rotation, symmetry number and spin. Calculated vibrations are r²SCAN+rVV10's harmonic ones, of the whole molecule and of the surface's light atoms that it engages. A small imaginary one counts as real, and any under 50 cm⁻¹ is raised to that. Every site is taken to cover 0.2 nm², to match the calculated one, to ignore its neighbours and to trap each molecule that strikes it while it's empty. Desorption follows from that by detailed balance. “At once” marks a constant over kT/h, about 10¹³ s⁻¹, where this theory fails and no spread is given. A reaction's rate is how fast an unreacted site is converted for good, if that were its only reaction. A product can fall back until its by-product leaves, or until a further step uses it up, which is assumed to take a second. Only the time that a site spends unreacted is counted, so a rate can exceed that step's. A reaction with no barrier, whose product lies below the bound molecule, is taken straight from the gas, with no wait as that molecule, so its rate is an upper limit. An H atom that splits off an arriving molecule on a metal is assumed not to return. The rate includes the wait for a molecule, so it can't exceed the collisions, and methods that all reach that limit may still differ on the barrier. Tunnelling, other conformers and a weakly bound molecule's free gliding are left out, so the spread isn't the whole error. These are single steps on an ideal face, and not rates of growth.", "celsius": [150, 250, 350], "pressures_Pa": {"precursor": 10}}, "surfaces": {"Cu(111)": {"is": "bare Cu(111)", "work_function_eV": {"r²SCAN+rVV10": 4.94}}, "SiO₂": {"is": "amorphous SiO₂ with 4.1 OH per nm²", "note": "This is one patch of 1.5 nm² of one glass, whose sites differ from each other and from other patches'. It has strained small rings, and hollows about 5 Å deep.", "slab's_band_edges_from_the_vacuum_eV": {"r²SCAN+rVV10": {"highest_filled": -8.15, "lowest_empty": -1.93}, "HSE06-D3(BJ)": {"highest_filled": -9.09, "lowest_empty": -1.75}}}}, "precursor_on_the_clean_surfaces": {"Cu(111)": {"cell": "1.48 nm², 108 atoms before the gas, 3×3 k-points and 510 eV", "whole_molecule": {"held_by": "2 bonds between its N and the face's Cu and 4 bonds between its Ta and the face's Cu", "shortest_distances_Å": {"its N to the face's Cu": 2.03, "its Ta to the face's Cu": 2.85}, "its_most_stretched_bond": "Ta–N, by 12%", "bader_charge_of_the_bound_molecule_e": 0.03, "binding_energy_eV": {"r²SCAN+rVV10": -2.03, "rev-vdW-DF2": -1.4, "optB88-vdW": -1.61, "spread": "0.63 eV (31%)"}, "vibrations": "calculated", "desorption": {"log10_prefactor_per_second_at_250_C": 22.7, "log10_rate_constant_per_second": {"r²SCAN+rVV10": [-0.5, 4.0, 7.0], "rev-vdW-DF2": [6.9, 10.0, 12.0], "optB88-vdW": [4.4, 7.9, 10.3], "spread": [7.4, 6.0, 5.0]}}}, "fastest_reaction_by_r²SCAN+rVV10_at_250_C": {"equation": "Ta(NtBu)(NMe₂)₃ → C₁₀H₂₆N₄Ta* + H*, by C–H scission", "doubts": ["Some of these results are doubtful; see the notes after them."], "sort": "scission of one of its C–H bonds", "lengths_at_its_top_Å": {"C–H, parting": 1.56}, "bader_charge_of_the_gas's_atoms_at_its_end_e": -0.35, "barrier_eV": {"r²SCAN+rVV10": 1.02, "rev-vdW-DF2": 0.96, "optB88-vdW": 1.01, "spread": "0.06 eV (6%)"}, "top_eV": {"r²SCAN+rVV10": -1.01, "rev-vdW-DF2": -0.44, "optB88-vdW": -0.61, "spread": "0.57 eV (56%)"}, "reaction_energy_eV": {"r²SCAN+rVV10": -1.63, "rev-vdW-DF2": -0.84, "optB88-vdW": -0.92, "spread": "0.79 eV (48%)"}, "vibrations": "calculated", "log10_prefactor_per_second_at_250_C": 14.1, "notes_on_the_results": {"doubts": ["By r²SCAN+rVV10 at 250 °C its H could return within a second, so its rate holds only if that H is carried off.", "Its reaction energy is that of a lower form of the product, to which no way was calculated."]}}, "log10_rate_of_the_fastest_reaction_per_site_per_second": {"r²SCAN+rVV10": [3.5, 4.1, 3.8], "rev-vdW-DF2": [1.5, 0.3, -0.5], "optB88-vdW": [3.3, 1.9, 0.8], "spread": [2.0, 3.8, 4.3]}, "other_reactions": [{"equation": "Ta(NtBu)(NMe₂)₃ → Ta(NtBu)(NMe₂)₂* + NMe₂*", "doubts": ["Some of these results are doubtful; see the notes after them."], "r²SCAN+rVV10": {"top_eV": -1.39, "reaction_energy_eV": -1.89}, "notes_on_the_results": {"doubts": ["At 250 °C its product mostly falls back.", "Its reaction energy is that of a lower form of the product, to which no way was calculated."]}}]}, "SiO₂": {"cell": "1.45 nm², 101 atoms before the gas, 1×1 k-points and 540 eV", "whole_molecule": {"held_by": "1 hydrogen bond between its N and the face's H", "shortest_distances_Å": {"its N to the face's H": 1.63}, "its_most_stretched_bond": "Ta–N, by 3%", "bader_charge_of_the_bound_molecule_e": 0.14, "binding_energy_eV": {"r²SCAN+rVV10": -1.41, "rev-vdW-DF2": -1.31, "optB88-vdW": -1.71, "HSE06-D3(BJ)": -1.52, "ωB97M-V": -1.38, "spread": "0.40 eV (28%)"}, "vibrations": "calculated", "desorption": {"log10_prefactor_per_second_at_250_C": 20.2, "log10_rate_constant_per_second": {"r²SCAN+rVV10": [4.3, 7.4, 9.4], "rev-vdW-DF2": [5.4, 8.3, 10.2], "optB88-vdW": [0.7, 4.4, 6.9], "HSE06-D3(BJ)": [2.9, 6.3, 8.5], "ωB97M-V": [4.6, 7.6, 9.6], "spread": [4.7, 3.9, 3.3]}}}, "fastest_reaction_by_r²SCAN+rVV10_at_250_C": {"equation": "O–H* + Ta(NtBu)(NMe₂)₃ → O–Ta(NtBu)(NMe₂)₂* + HNMe₂", "doubts": ["Some of these results are doubtful; see the notes after them."], "sort": "exchange of its NMe₂ with the face's O–H", "lengths_at_its_top_Å": {"O–H, parting": 1.55, "H–N, forming": 1.07, "Ta–O, forming": 3.28}, "barrier_eV": {"r²SCAN+rVV10": 0.16, "rev-vdW-DF2": 0.11, "optB88-vdW": 0.12, "HSE06-D3(BJ)": 0.13, "ωB97M-V": 0.13, "spread": "0.05 eV (31%)"}, "top_eV": {"r²SCAN+rVV10": -1.24, "rev-vdW-DF2": -1.2, "optB88-vdW": -1.59, "HSE06-D3(BJ)": -1.39, "ωB97M-V": -1.25, "spread": "0.39 eV (31%)"}, "reaction_energy_with_the_by_product_in_the_gas_eV": {"r²SCAN+rVV10": -1.34, "rev-vdW-DF2": -1.25, "optB88-vdW": -1.52, "HSE06-D3(BJ)": -1.52, "ωB97M-V": -1.43, "spread": "0.27 eV (20%)"}, "the_same_with_the_product_settled_to_a_lower_form_which_the_rates_do_not_use_eV": {"r²SCAN+rVV10": -1.51, "rev-vdW-DF2": -1.41, "optB88-vdW": -1.68, "HSE06-D3(BJ)": -1.66, "ωB97M-V": -1.52, "spread": "0.27 eV (18%)"}, "desorption_barrier_of_the_by_product_eV": {"r²SCAN+rVV10": 0.79, "rev-vdW-DF2": 0.67, "optB88-vdW": 0.79, "HSE06-D3(BJ)": 0.67, "ωB97M-V": 0.8, "spread": "0.13 eV (16%)"}, "vibrations": "calculated", "log10_prefactor_per_second_at_250_C": 12.2, "notes_on_the_results": {"doubts": ["Another proposed path, which might be lower, came to nothing in DFT.", "Its saddle is very loose, or another motion's."]}}, "log10_rate_of_the_fastest_reaction_per_site_per_second": {"r²SCAN+rVV10": [4.1, 4.1, 4.0], "rev-vdW-DF2": [4.1, 4.1, 3.9], "optB88-vdW": [4.1, 4.1, 4.0], "HSE06-D3(BJ)": [4.1, 4.1, 4.0], "ωB97M-V": [4.1, 4.1, 4.0], "spread": [0.0, 0.0, 0.1]}, "other_reactions": [{"equation": "O–H* + Ta(NtBu)(NMe₂)₃ → O–Ta(NHtBu)(NMe₂)₃*", "r²SCAN+rVV10": {"reaction_energy_eV": -2.49}, "notes_on_the_results": {"doubts": ["No barrier was found."]}}]}}, "comparison": {"about": "These are calculated steps on ideal slabs, and no forecast of whether or where a film grows, even where the methods agree. A rule that we built on such steps called 22 of 50 published cases of selective deposition rightly (44%), where always saying “no selectivity” gets 25. What follows comes from the same states as the rates above. The precursor's uptake is how often an empty site gains it for at least a second. Where the bound molecule stays that long, every collision is assumed to count, less any that a calculated saddle before that state turns back. Otherwise it's the collisions times the chance of its likeliest reaction that leaves its central atom there. It has a range where a product can fall back or carry that atom off, or where the whole molecule, if it ignored its neighbours, would fill most sites but leaves within a second, as the further step that uses that state up takes a second or no time. Where r²SCAN+rVV10 has a by-product leave within that second, its calculated exit is the further step, and gives no range.", "log10_of_the_precursor's_uptake_on_Cu(111)_over_that_on_SiO₂": {"r²SCAN+rVV10": [0.0, 0.0, -0.2], "rev-vdW-DF2": ["-2.6 to -1.0", "-3.8 to -2.5", -4.4], "optB88-vdW": [-0.7, "-2.2 to -0.7", "-3.2 to -2.0"], "spread": [2.6, 3.8, 4.2]}, "at_250_C": "By r²SCAN+rVV10, on Cu(111) the precursor is taken up by reacting (Ta(NtBu)(NMe₂)₃ → C₁₀H₂₆N₄Ta* + H*, by C–H scission), at about 10^4 s⁻¹. On Cu(111) that holds only if the H that it loses doesn't return. On SiO₂ the precursor is taken up by reacting (O–H* + Ta(NtBu)(NMe₂)₃ → O–Ta(NtBu)(NMe₂)₂* + HNMe₂), at about 10^4 s⁻¹. Its calculated uptake is within tenfold on the two by r²SCAN+rVV10, but at least tenfold faster on SiO₂ by rev-vdW-DF2, but left undecided between the two by optB88-vdW. It's over 1 s⁻¹ on both by all 3 methods."}, "run_times": {"about": "Measured hours of all the calculations that this pair draws on, most of which other records share. A card is a GPU.", "programs": ["dft", "dft", "PET-MAD-S 1.6.0", "dft-python", "simple-dftd3 1.7"], "r²SCAN+rVV10": {"core_hours": 2301.84}, "rev-vdW-DF2": {"core_hours": 75.37}, "optB88-vdW": {"core_hours": 135.29}, "HSE06-D3(BJ)": {"core_hours": 26.98}, "ωB97M-V": {"core_hours": 77.36, "card_hours": 0.01}, "searches, and other runs": {"core_hours": 254.44, "card_hours": 0.08}}}